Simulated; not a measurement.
{"formula": "Sr4IrZn3", "space_group": "Pmm2", "property": "electric field gradients and quadrupole couplings", "method": {"name": "r²SCAN", "program": "dft", "known_error": "These runs use's own PAW data, which differ from the ground state's."}, "notes": ["The gradients are for atoms at rest. Vzz is the tensor's principal value of largest size. A coupling is the size of eQVzz/h, for the isotope's tabulated quadrupole moment Q (Stone, IAEA, INDC(NDS)-0833, 2021). A site's number counts its element's sites in the structure's order.", "Spin–orbit coupling is left out, which can move the gradients at and beside Ir. In our tests it moved some heavy elements' by next to nothing, and Bi's in Bi₂Se₃ by over half."], "caution": "Some of these results are doubtful; see the notes after them.", "structure": {"cell": {"a": 4.448, "b": 4.578, "c": 11.604}, "sites": [["Sr", "1a", 0, 0, 0], ["Sr", "1b", 0, 0.5, 0.4606], ["Sr", "1c", 0.5, 0, 0.6924], ["Sr", "1d", 0.5, 0.5, 0.1982], ["Ir", "1a", 0, 0, 0.2829], ["Zn", "1b", 0, 0.5, 0.7848], ["Zn", "1c", 0.5, 0, 0.3838], ["Zn", "1d", 0.5, 0.5, 0.8947]], "relaxed_in": "r²SCAN", "starting_structure": "a calculated one from the Alexandria database"}, "values": {"sites": {"Sr1": {"Vzz_1e21_V_per_m2": -2.96, "asymmetry": 0.41, "isotope": "87Sr", "quadrupole_coupling_size_MHz": 21.9, "highest_NQR_line_MHz": 3.59}, "Sr2": {"Vzz_1e21_V_per_m2": -4.64, "asymmetry": 0.36, "isotope": "87Sr", "quadrupole_coupling_size_MHz": 34.2, "highest_NQR_line_MHz": 5.64}, "Sr3": {"Vzz_1e21_V_per_m2": -2.74, "asymmetry": 0.17, "isotope": "87Sr", "quadrupole_coupling_size_MHz": 20.2, "highest_NQR_line_MHz": 3.35}, "Sr4": {"Vzz_1e21_V_per_m2": -4.14, "asymmetry": 0.68, "isotope": "87Sr", "quadrupole_coupling_size_MHz": 30.5, "highest_NQR_line_MHz": 4.89}, "Ir": {"Vzz_1e21_V_per_m2": 12.6, "asymmetry": 0.81, "Vzz_axis": "along b", "isotope": "191Ir", "quadrupole_coupling_size_MHz": 249, "highest_NQR_line_MHz": 137}, "Zn1": {"Vzz_1e21_V_per_m2": 4.52, "asymmetry": 0.86, "isotope": "67Zn", "quadrupole_coupling_size_MHz": 13.3, "highest_NQR_line_MHz": 3.61}, "Zn2": {"Vzz_1e21_V_per_m2": -7.88, "asymmetry": 0.56, "isotope": "67Zn", "quadrupole_coupling_size_MHz": 23.2, "highest_NQR_line_MHz": 6.61}, "Zn3": {"Vzz_1e21_V_per_m2": 4.64, "asymmetry": 0.43, "isotope": "67Zn", "quadrupole_coupling_size_MHz": 13.7, "highest_NQR_line_MHz": 3.97}}}, "ground_state": {"method": "r²SCAN", "program": "dft", "energy_above_hull_meV_per_atom": 27, "magnetic_order": "none"}, "notes_on_the_results": {"notes": ["By Löwdin's projections in the DFT code, Ir's d orbitals hold 8.45 electrons, and dxy + dx²−y² − (dxz + dyz)/2 − dz² is −0.04, with z along the axis of Vzz. These counts move charge from anions to cations, so they compare only between sites with like neighbours, and to about 0.03 electron. A positive imbalance makes Vzz more positive, but uneven p orbitals, which aren't counted, often outweigh it.", "The gradient at Ir is less sure than the known error says.", "At Sr1, Sr2, Sr3, Sr4, Zn1, Zn2 and Zn3, a coarser mesh of k-points may change the gradient by up to a quarter, or by 0.04 × 10²¹ V/m² where it is small.", "Where the asymmetry is near 1, Vzz's sign and axis say little."]}, "run_times": {"this_property": ["r²SCAN single point with electric field gradients (8 atoms, 1,690 k-points): 4.1 min on 4 vCPUs (Intel Xeon).", "r²SCAN single point with electric field gradients on a coarser k-mesh as a check (8 atoms, 792 k-points): 2.6 min on 4 vCPUs (Intel Xeon).", "r²SCAN single point (8 atoms, 384 k-points): 48 s on 4 vCPUs (AMD EPYC).", "Together these used 30 vCPU-minutes."]}}